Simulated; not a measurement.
{"formula": "C8H9ClO2", "space_group": "Pnma", "property": "spin–orbit splittings at the band edges", "method": {"name": "r²SCAN with spin–orbit coupling", "program": "dft", "known_error": "In our tests on 11 semiconductors with no atom heavier than tellurium, r²SCAN's split-off energies were typically 5% under the measured ones (in Carrier and Wei, arXiv:cond-mat/0403409), while its gaps are usually too narrow, and its spin splittings have had only one test against measurement (Sakano et al., arXiv:1205.3005)."}, "notes": ["The bands, and so the gap, were made self-consistent with spin–orbit coupling, with no atom moved.", "The crystal has an inversion, which with time reversal keeps every level twofold, so no band's spins are split.", "Coordinates of k are in the reciprocal axes of the conventional cell.", "The remaining notes are on the crystal's structure and ground state.", "In a crystal of molecules, the gap in r²SCAN+rVV10 was typically 35 to 45% narrower than by G₀W₀ in our tests."], "values": {"r²SCAN_gap_without_the_coupling_eV": 3.83, "r²SCAN_gap_with_the_coupling_eV": 3.83, "valence_top_at": "Γ", "conduction_bottom_at": "zone-boundary point k = (0, 0.5, 0.5)", "valence_spin_splitting_meV": 0, "valence_spin_splitting_coefficient_α_eV_Å": 0, "conduction_spin_splitting_meV": 0, "conduction_spin_splitting_coefficient_α_eV_Å": 0}, "structure": {"cell": {"a": 11.882, "b": 13.297, "c": 4.756}, "sites": [["C", "4c", 0.0804, 0.25, 0.1119], ["C", "4c", 0.4158, 0.25, 0.8026], ["C", "8d", 0.0411, 0.1587, 0.0134], ["C", "8d", 0.0416, 0.6599, 0.1953], ["C", "8d", 0.1614, 0.5618, 0.4907], ["H", "4c", 0.3533, 0.25, 0.9677], ["H", "8d", 0.0702, 0.0874, 0.0948], ["H", "8d", 0.1321, 0.5938, 0.689], ["H", "8d", 0.1781, 0.0182, 0.5177], ["H", "8d", 0.238, 0.6004, 0.4227], ["O", "8d", 0.0763, 0.5678, 0.2805], ["Cl", "4c", 0.1841, 0.25, 0.3722]], "relaxed_in": "r²SCAN+rVV10", "starting_structure": "a measured one from the Crystallography Open Database"}, "ground_state": {"method": "r²SCAN+rVV10", "program": "dft", "energy_above_hull_meV_per_atom": 241, "magnetic_order": "none"}, "notes_on_the_results": {"notes": ["Without the coupling, neither edge is a threefold level that lies clear of the other bands, so no split-off energy is given.", "The remaining notes are on the crystal's structure and ground state.", "Its volume ends 5% smaller than in the measured structure from which it began. The calculation leaves out thermal and zero-point expansion."]}, "run_times": {"this_property": ["r²SCAN single point, 2 runs (80 atoms): 12 s (12 k-points) and 24 s (72 k-points) on 16 vCPUs (Intel Xeon).", "r²SCAN single point with band energies, 2 runs (80 atoms, 12 k-points): 15 s (bands at 46 k-points) and 26 s (bands at 15 k-points) on 16 vCPUs.", "r²SCAN+SOC single point with band energies (80 atoms, 12 k-points, with a search for the band edges over many further k-points): 18 s on 16 vCPUs (AMD EPYC).", "Together these used 25 vCPU-minutes."]}}